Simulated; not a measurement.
{"formula": "La2YCo2", "space_group": "C2/c", "property": "electric field gradients and quadrupole couplings", "method": {"name": "r²SCAN", "program": "dft", "known_error": "In our tests on 74 crystals, none a known magnet or with a U, 83 quadrupole couplings lay typically 10% from the measured ones, but small ones can be far off, and in four salts with nearly degenerate d orbitals Fe's Mössbauer splittings were mostly 1.6 to 3 times too large."}, "notes": ["The gradients are for atoms at rest. Vzz is the tensor's principal value of largest size. A coupling is the size of eQVzz/h, for the isotope's tabulated quadrupole moment Q (Stone, IAEA, INDC(NDS)-0833, 2021).", "The gradients are those of the magnetic state, whose order, uneven filling of the orbitals or slight distortion can give a site a gradient or an asymmetry that the structure's symmetry forbids. Where it makes a site's atoms differ, the largest is given. An NQR line leaves out the hyperfine field of that order, which would split it.", "The remaining notes are on the crystal's structure and ground state.", "r²SCAN puts the magnetic metals Cr, Fe and Co too low in energy beside many of their compounds, so one that has been made can seem unstable, most of all where that element is among its competing phases.", "r²SCAN can give a metal moments that are too large, or that the real one lacks, and can choose the wrong order."], "caution": "Some of these results are doubtful; see the notes after them.", "values": {"sites": {"La": {"Vzz_1e21_V_per_m2": 13.9, "asymmetry": 0.71, "isotope": "139La", "quadrupole_coupling_size_MHz": 69.5, "highest_NQR_line_MHz": 14.1}, "Y": {"Vzz_1e21_V_per_m2": 7.97, "asymmetry": 0.87}, "Co": {"Vzz_1e21_V_per_m2": 5.41, "asymmetry": 0.53, "Vzz_axis": "at 82° to its shortest bond (to Co)", "isotope": "59Co", "quadrupole_coupling_size_MHz": 55.0, "highest_NQR_line_MHz": 11.4}}}, "structure": {"cell": {"a": 11.376, "b": 6.395, "c": 7.373, "beta": 108.8}, "sites": [["La", "8f", 0.1647, 0.1061, 0.1537], ["Y", "4e", 0, 0.5432, 0.25], ["Co", "8f", 0.1749, 0.3388, 0.5423]], "relaxed_in": "r²SCAN", "starting_structure": "a calculated one from the Alexandria database"}, "ground_state": {"method": "r²SCAN", "program": "dft", "energy_above_hull_meV_per_atom": 124, "magnetic_order": "antiferromagnetic"}, "notes_on_the_results": {"notes": ["By Löwdin's projections, Co's d orbitals hold 7.95 electrons, and dxy + dx²−y² − (dxz + dyz)/2 − dz² is −0.12, with z along the axis of Vzz. These counts move charge from anions to cations, so they compare only between sites with like neighbours, and to about 0.03 electron. A positive imbalance makes Vzz more positive, but uneven p orbitals, which aren't counted, often outweigh it.", "At La and Y, a coarser mesh of k-points may change the gradient by up to a quarter, or by 0.04 × 10²¹ V/m² where it is small.", "Where the asymmetry is near 1, Vzz's sign and axis say little."]}, "run_times": {"this_property": ["r²SCAN single point with electric field gradients, 2 runs (10 atoms, spin-polarised): 3.8 min (800 k-points) and 7.3 min (1,690 k-points) on 16 vCPUs (AMD EPYC).", "r²SCAN single point (10 atoms, 384 k-points, spin-polarised): 2.5 min on 16 vCPUs (AMD EPYC).", "Together these used 3.6 vCPU-hours."]}}